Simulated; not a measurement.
{"formula": "Rb2MgBr4", "space_group": "P2_1/m", "property": "electric field gradients and quadrupole couplings", "method": {"name": "r²SCAN+rVV10", "program": "dft", "known_error": "In our tests on 74 crystals, 83 quadrupole couplings of various elements lay typically 10% from the measured ones, and within 25% four times in five, though small ones can be far off."}, "notes": ["The gradients are for atoms at rest. Vzz is the tensor's principal value of largest size. A coupling is the size of eQVzz/h, for the isotope's tabulated quadrupole moment Q (Stone, IAEA, INDC(NDS)-0833, 2021). A site's number counts its element's sites in the structure's order.", "The remaining notes are on the crystal's structure and ground state.", "The gap of a halide in r²SCAN+rVV10 is typically 25 to 35% too narrow, by our tests."], "caution": "The crystal's structure or ground state is in some doubt; see the notes after the results.", "values": {"sites": {"Rb1": {"Vzz_1e21_V_per_m2": -3.37, "asymmetry": 0.15, "isotope": "87Rb", "quadrupole_coupling_size_MHz": 10.9, "highest_NQR_line_MHz": 5.47}, "Rb2": {"Vzz_1e21_V_per_m2": -1.32, "asymmetry": 0.12, "isotope": "87Rb", "quadrupole_coupling_size_MHz": 4.25, "highest_NQR_line_MHz": 2.13}, "Mg": {"Vzz_1e21_V_per_m2": -0.33, "asymmetry": 0.03, "isotope": "25Mg", "quadrupole_coupling_size_MHz": 1.6, "highest_NQR_line_MHz": 0.479}, "Br1": {"Vzz_1e21_V_per_m2": 12.2, "asymmetry": 0.39, "Vzz_axis": "towards a neighbouring Mg", "isotope": "79Br", "quadrupole_coupling_size_MHz": 91.1, "highest_NQR_line_MHz": 46.7}, "Br2": {"Vzz_1e21_V_per_m2": 11.0, "asymmetry": 0.11, "Vzz_axis": "towards a neighbouring Mg", "isotope": "79Br", "quadrupole_coupling_size_MHz": 82.1, "highest_NQR_line_MHz": 41.1}, "Br3": {"Vzz_1e21_V_per_m2": 8.48, "asymmetry": 0.2, "Vzz_axis": "towards a neighbouring Mg", "isotope": "79Br", "quadrupole_coupling_size_MHz": 63.3, "highest_NQR_line_MHz": 31.9}}}, "structure": {"cell": {"a": 7.266, "b": 7.51, "c": 9.684, "beta": 110.04}, "sites": [["Rb", "2e", 0.1932, 0.25, 0.0374], ["Rb", "2e", 0.2989, 0.25, 0.5837], ["Mg", "2e", 0.7919, 0.25, 0.2155], ["Br", "2e", 0.5716, 0.25, 0.3604], ["Br", "2e", 0.6221, 0.25, 0.9433], ["Br", "4f", -0.019, 0.0068, 0.722]], "relaxed_in": "r²SCAN+rVV10", "starting_structure": "a calculated one from the Alexandria database"}, "ground_state": {"method": "r²SCAN+rVV10", "program": "dft", "energy_above_hull_meV_per_atom": 23, "magnetic_order": "none"}, "notes_on_the_results": {"notes": ["By Löwdin's projections, Br1's p orbital along the axis of Vzz holds 1.86 electrons, and the two across it 1.95 each on average; Br2's p orbital along the axis of Vzz holds 1.86 electrons, and the two across it 1.95 each on average; Br3's p orbital along the axis of Vzz holds 1.87 electrons, and the two across it 1.94 each on average. These counts move charge from anions to cations, so they compare only between sites with like neighbours, and to about 0.03 electron. In our tests an imbalance of under 0.2 electron followed the gradient poorly.", "The remaining notes are on the crystal's structure and ground state.", "Another structure of this formula, one built by analogy with a form of Rb₂MgCl₄, in space group I4/mmm, lies 14 meV per atom below the crystal."]}, "run_times": {"this_property": ["r²SCAN+rVV10 single point with electric field gradients (14 atoms, 80 k-points): 11 s on 16 vCPUs (Intel Xeon).", "r²SCAN+rVV10 single point (14 atoms, 80 k-points): 6 s on 16 vCPUs (AMD EPYC).", "Together these used 4.5 vCPU-minutes."]}}